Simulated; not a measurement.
{"material": "amorphous SiO₂/largely crystalline HfO₂ with an oxide layer of 50% Al and 50% W", "family": "dipole layers between amorphous silica and largely crystalline hafnia", "design": {"dopant": "Al", "codopant": "W", "share": 50}, "added_cations_1e14_per_cm2": {"Al": 3.63, "W": 3.63}, "method": "Learned potentials made this structure. NEP89 quenched the two films, and PET-MAD relaxed them, and then, with every mass set to 25 u, melted the middle of the stack at 5000 K, held it at 3200 K for 4.5 ps, cooled it to 1400 K in 9 ps and then to 100 K, and relaxed it. r²SCAN at 500 eV (PAW, Γ point, dipole correction) then relaxed it for up to 12 steps, towards 0.12 eV/Å. Atoms tagged 0 stayed where the potentials put them, and those tagged 2 moved as one body. The undoped stacks' and crystalline oxides' values were calculated beforehand in the DFT code, with the same PAW files. A threshold shift is the vacuum step of a blank, which is the same stack with a layer of HfO₂, less this stack's.", "check_against_measurements": "This method missed its check: for six elements, differences between mean shifts were 0.32 V off, where 0.25 was allowed and predicting no change gives 0.44. That supports a large change's direction, and not its size. The other quantities are unchecked. Measured with Al alone, in other stacks: +40 mV for each 10¹⁴/cm² (Suarez-Segovia et al., IEEE Electron Device Letters), and +0.12 V for 0.56 nm of its oxide (Zheng et al., IEEE Transactions on Electron Devices, 2022). No measured shift was compared for W.", "limits": "There is no silicon channel, gate metal or fixed charge, and the layer was put at the interface by hand. The potentials have no explicit long-range electrostatics. PET-MAD's energies favour large dipoles more than r²SCAN's do, so it probably exaggerates differences between layers. The slab's free faces can set its gap. The melt's height is fixed by an assumed volume for each oxide, which the added thickness mostly repeats.", "note": "This is one small glass. Its step scatters from glass to glass by 0.6 to 1.2 V, depending on the layer, so only the mean of many is a prediction. A state's shares are as the DFT code divides it among the atoms, and another division would give other shares.", "zero_of_the_shifts": "The blank only adds HfO₂ to HfO₂, which should shift nothing, yet its vacuum step lies 0.26 ± 0.05 V from that of the stack with no layer, for an unknown cause. So the zero of these shifts is unsure by about that much, and those from the blank were mostly more negative than the measured ones.", "threshold_shift_of_all_cells_V": {"mean": 0.095, "standard_error": 0.073, "cells": 124, "mean_from_the_stack_with_no_layer": 0.362}, "r2SCAN": {"vacuum_step_hafnia_less_silica_eV": -2.989, "slab_gap_eV": 2.703, "highest_filled_state_shares": {"Si": 0.03, "O": 0.97, "Hf": 0.0, "Al": 0.0, "W": 0.0}, "lowest_empty_state_shares": {"Si": 0.0, "O": 0.38, "Hf": 0.05, "Al": 0.01, "W": 0.56}, "threshold_shift_V": 0.897, "largest_force_left_eV_per_angstrom": 1.584, "dopants": {"Al": {"effective_coordination_number": 4.16, "oxygen_bond_angstrom": 1.816, "share_of_its_oxygens_on_Si": 0.29, "share_of_its_oxygens_on_Hf": 0.53}, "W": {"effective_coordination_number": 4.4, "oxygen_bond_angstrom": 1.82, "share_of_its_oxygens_on_Si": 0.05, "share_of_its_oxygens_on_Hf": 0.74}}, "Si_O_Si_bridges": 45, "oxygens_on_one_Si": 6, "O_O_bonds": 0}, "structure_from_the_learned_potentials": {"cell_angstrom": [10.5, 10.5, 30.0], "elements": "Si O Si Si Si O O O O Si O O Si O O O O O Si O O Si O O Si Si O Si O Si O O O O Si O O Si O Si O O O Si Si O Si Si Si O Si O O O Si O O O O O O O O Si O O O O O Si O O O Hf Hf Hf Hf Hf Hf O Hf O Hf O O O O O Hf Hf O O O O Hf O O O Hf O O O O O Hf O O O O Hf Hf Hf Hf O O O O O O O O Hf O Hf O O O Hf O O O O Hf O O O O Hf O Hf O O Hf O O O O O O Al O O W O O O O O Al W W O O O W O O O Al Al", "tags": "11110110001110111110001100100110001001000111100100111100011001000011011112122121111121212221122221111212121121221211221111211221112211222222122211111111111111111111111111", "positions_angstrom": [[8.458, 8.81, 12.069], [8.928, 10.325, 12.257], [5.927, 7.506, 11.671], [2.345, 7.428, 9.715], [8.864, 7.868, 6.541], [10.377, 1.993, 11.957], [1.712, 6.299, 10.704], [5.533, 2.681, 6.879], [7.373, 4.471, 6.239], [2.384, 2.802, 9.094], [7.565, 7.842, 15.429], [9.316, 3.896, 10.512], [5.069, 4.822, 11.894], [10.433, 10.126, 8.77], [4.59, 10.062, 10.622], [8.78, 1.172, 9.984], [8.78, 8.31, 10.558], [3.296, 1.74, 9.9], [7.832, 7.436, 9.559], [9.747, 3.645, 5.59], [7.304, 3.575, 8.683], [9.928, 2.061, 5.97], [6.069, 6.031, 12.344], [7.278, 1.459, 18.795], [4.35, 5.27, 8.999], [6.373, 3.944, 7.389], [2.404, 8.771, 10.646], [0.784, 9.171, 7.757], [3.167, 4.187, 8.879], [1.999, 5.587, 12.14], [0.911, 4.373, 12.204], [6.188, 0.344, 5.86], [8.029, 0.079, 7.705], [1.421, 7.861, 8.443], [0.186, 3.375, 11.181], [2.064, 2.247, 7.631], [4.922, 0.519, 8.212], [6.235, 2.049, 12.058], [10.311, 8.581, 6.62], [8.949, 4.845, 6.371], [3.718, 6.763, 9.078], [1.742, 6.475, 13.45], [6.884, 8.588, 12.396], [8.548, 4.485, 9.243], [4.684, 0.91, 9.776], [1.906, 10.106, 7.074], [2.13, 1.106, 6.498], [8.976, 1.28, 11.589], [5.07, 1.144, 6.712], [5.334, 5.141, 7.73], [3.628, 9.232, 11.618], [4.38, 7.822, 11.91], [5.845, 1.777, 10.489], [8.042, 5.881, 9.82], [7.746, 10.481, 6.1], [3.649, 1.097, 5.914], [9.071, 6.394, 5.866], [5.206, 4.842, 10.285], [5.563, 3.443, 12.53], [9.815, 1.931, 7.599], [0.899, 1.515, 5.499], [3.419, 9.946, 13.032], [9.45, 4.824, 7.928], [9.256, 0.728, 8.538], [8.181, 7.773, 8.026], [7.981, 8.925, 5.66], [3.502, 5.009, 12.239], [7.831, 2.244, 12.15], [8.751, 1.072, 5.382], [9.016, 7.778, 14.767], [6.307, 7.647, 10.078], [1.057, 3.054, 9.889], [2.373, 3.78, 20.334], [6.98, 9.068, 24.188], [3.596, 5.26, 20.472], [8.73, 6.484, 23.09], [5.228, 1.232, 23.087], [9.962, 9.442, 20.65], [5.228, 6.481, 23.091], [6.08, 9.932, 18.119], [6.99, 4.863, 20.276], [8.473, 8.24, 17.734], [6.641, 0.877, 16.796], [5.054, 2.129, 16.887], [1.727, 10.363, 24.558], [8.917, 3.828, 20.553], [10.483, 5.075, 22.61], [0.778, 8.672, 17.642], [10.479, 9.07, 24.189], [1.728, 6.482, 23.094], [10.476, 10.324, 22.605], [7.943, 8.896, 20.422], [8.654, 0.404, 16.704], [3.477, 10.319, 22.603], [10.479, 3.818, 24.191], [6.98, 2.345, 22.799], [1.726, 2.668, 24.615], [5.318, 7.51, 17.164], [4.202, 9.488, 17.336], [10.179, 7.534, 19.964], [0.55, 5.534, 18.704], [8.73, 7.919, 24.616], [3.762, 0.407, 18.877], [5.228, 10.36, 24.56], [6.701, 0.043, 20.209], [10.48, 7.601, 22.799], [2.754, 0.355, 16.518], [5.297, 10.262, 15.619], [8.727, 10.361, 24.564], [3.39, 9.813, 20.513], [8.73, 1.233, 23.089], [3.479, 9.068, 24.188], [10.242, 5.5, 20.527], [1.729, 7.922, 24.618], [5.115, 3.872, 20.129], [0.162, 2.638, 18.46], [6.981, 10.318, 22.604], [3.478, 7.594, 22.802], [5.133, 1.139, 20.956], [8.416, 6.245, 21.038], [1.902, 3.082, 15.808], [3.59, 2.239, 19.88], [10.478, 2.352, 22.796], [1.53, 7.482, 19.07], [1.51, 9.046, 20.514], [6.98, 7.595, 22.8], [8.726, 5.11, 24.561], [1.289, 3.975, 17.58], [8.702, 0.866, 20.979], [5.384, 8.973, 20.56], [5.229, 2.668, 24.613], [3.475, 5.067, 22.608], [9.069, 2.134, 19.414], [2.25, 1.102, 20.897], [6.976, 5.069, 22.605], [3.478, 2.345, 22.8], [5.227, 5.11, 24.563], [3.478, 3.817, 24.191], [8.73, 2.669, 24.617], [1.726, 1.234, 23.086], [3.156, 8.026, 16.053], [5.229, 7.92, 24.614], [6.979, 3.816, 24.189], [1.729, 5.111, 24.57], [9.917, 9.033, 15.448], [7.879, 3.868, 18.395], [5.897, 0.836, 13.023], [7.496, 2.65, 15.826], [6.928, 6.474, 18.961], [6.626, 7.662, 20.368], [3.278, 5.884, 18.505], [9.214, 7.921, 13.174], [3.774, 6.47, 16.743], [5.457, 6.33, 20.979], [3.332, 8.418, 18.878], [9.876, 6.487, 15.191], [2.989, 2.92, 18.007], [3.84, 1.833, 14.482], [1.034, 6.252, 14.958], [8.201, 4.049, 16.638], [3.319, 2.004, 16.182], [1.896, 5.761, 16.373], [4.473, 5.331, 15.686], [9.885, 10.464, 18.921], [9.638, 9.445, 17.232], [7.296, 5.531, 16.346], [1.792, 6.32, 20.933], [9.945, 4.124, 16.362], [4.61, 0.284, 13.991], [7.084, 7.189, 17.061]]}, "structure_after_r2SCAN": {"cell_angstrom": [10.5, 10.5, 30.0], "elements": "Si O Si Si Si O O O O Si O O Si O O O O O Si O O Si O O Si Si O Si O Si O O O O Si O O Si O Si O O O Si Si O Si Si Si O Si O O O Si O O O O O O O O Si O O O O O Si O O O Hf Hf Hf Hf Hf Hf O Hf O Hf O O O O O Hf Hf O O O O Hf O O O Hf O O O O O Hf O O O O Hf Hf Hf Hf O O O O O O O O Hf O Hf O O O Hf O O O O Hf O O O O Hf O Hf O O Hf O O O O O O Al O O W O O O O O Al W W O O O W O O O Al Al", "tags": "11110110001110111110001100100110001001000111100100111100011001000011011112122121111121212221122221111212121121221211221111211221112211222222122211111111111111111111111111", "positions_angstrom": [[8.437, 8.799, 12.047], [8.966, 10.289, 12.243], [5.886, 7.566, 11.669], [2.334, 7.405, 9.7], [8.864, 7.868, 6.541], [10.349, 1.985, 11.945], [1.716, 6.276, 10.692], [5.533, 2.681, 6.879], [7.373, 4.471, 6.239], [2.384, 2.802, 9.094], [7.323, 7.554, 15.289], [9.301, 3.912, 10.522], [5.043, 4.862, 11.909], [10.433, 10.126, 8.77], [4.557, 10.069, 10.614], [8.755, 1.167, 9.986], [8.766, 8.265, 10.558], [3.286, 1.741, 9.908], [7.795, 7.429, 9.546], [9.747, 3.645, 5.59], [7.304, 3.575, 8.683], [9.928, 2.061, 5.97], [6.017, 6.093, 12.358], [6.482, 1.325, 18.912], [4.35, 5.27, 8.999], [6.373, 3.944, 7.389], [2.364, 8.759, 10.609], [0.784, 9.171, 7.757], [3.167, 4.187, 8.879], [1.963, 5.587, 12.148], [0.909, 4.351, 12.198], [6.188, 0.344, 5.86], [8.029, 0.079, 7.705], [1.421, 7.861, 8.443], [0.174, 3.366, 11.173], [2.064, 2.247, 7.631], [4.922, 0.519, 8.212], [6.184, 2.054, 12.07], [10.311, 8.581, 6.62], [8.949, 4.845, 6.371], [3.718, 6.763, 9.078], [1.64, 6.519, 13.398], [6.858, 8.65, 12.377], [8.54, 4.49, 9.238], [4.674, 0.918, 9.77], [1.906, 10.106, 7.074], [2.13, 1.106, 6.498], [8.956, 1.258, 11.59], [5.07, 1.144, 6.712], [5.334, 5.141, 7.73], [3.553, 9.26, 11.578], [4.347, 7.895, 11.947], [5.828, 1.785, 10.497], [7.972, 5.87, 9.8], [7.746, 10.481, 6.1], [3.649, 1.097, 5.914], [9.071, 6.394, 5.866], [5.181, 4.858, 10.306], [5.592, 3.492, 12.537], [9.815, 1.931, 7.599], [0.899, 1.515, 5.499], [3.207, 10.006, 12.946], [9.45, 4.824, 7.928], [9.256, 0.728, 8.538], [8.181, 7.773, 8.026], [7.981, 8.925, 5.66], [3.48, 5.025, 12.295], [7.785, 2.152, 12.217], [8.751, 1.072, 5.382], [8.811, 7.782, 14.751], [6.277, 7.681, 10.08], [1.046, 3.048, 9.881], [1.828, 3.413, 20.264], [6.361, 8.749, 24.046], [3.014, 4.9, 20.39], [8.111, 6.165, 22.947], [4.609, 0.913, 22.945], [9.398, 9.121, 20.568], [4.609, 6.163, 22.948], [5.422, 9.721, 18.085], [6.388, 4.546, 20.007], [7.846, 8.292, 17.599], [5.972, 0.804, 16.898], [4.34, 1.893, 17.13], [1.108, 10.044, 24.416], [8.287, 3.552, 20.28], [9.864, 4.756, 22.468], [0.121, 8.518, 17.591], [9.86, 8.752, 24.047], [1.109, 6.163, 22.952], [9.856, 10.006, 22.463], [7.392, 8.608, 20.328], [8.1, 0.572, 17.064], [2.858, 10.001, 22.461], [9.86, 3.5, 24.049], [6.361, 2.026, 22.657], [1.107, 2.35, 24.472], [4.831, 7.35, 16.872], [3.602, 9.256, 17.15], [9.581, 7.224, 19.801], [0.022, 5.269, 18.508], [8.111, 7.601, 24.474], [2.994, 0.081, 18.672], [4.609, 10.042, 24.417], [6.09, -0.263, 20.167], [9.861, 7.282, 22.657], [2.208, 0.097, 16.227], [4.838, 10.188, 15.575], [8.108, 10.042, 24.421], [2.807, 9.51, 20.361], [8.111, 0.914, 22.946], [2.86, 8.75, 24.045], [9.634, 5.195, 20.32], [1.11, 7.603, 24.475], [4.529, 3.545, 19.932], [-0.537, 2.522, 18.212], [6.362, 10.0, 22.461], [2.859, 7.276, 22.659], [4.434, 0.768, 20.802], [7.768, 5.959, 20.878], [1.279, 2.719, 15.524], [2.974, 1.937, 19.608], [9.859, 2.034, 22.654], [0.938, 7.196, 18.919], [0.953, 8.682, 20.419], [6.361, 7.276, 22.658], [8.107, 4.792, 24.418], [0.494, 3.752, 17.13], [8.09, 0.59, 20.86], [4.806, 8.624, 20.461], [4.61, 2.35, 24.471], [2.856, 4.749, 22.465], [8.45, 1.758, 19.162], [1.667, 0.789, 20.739], [6.357, 4.75, 22.463], [2.859, 2.027, 22.658], [4.608, 4.791, 24.421], [2.858, 3.498, 24.048], [8.111, 2.351, 24.474], [1.107, 0.915, 22.943], [2.543, 7.637, 15.936], [4.61, 7.601, 24.472], [6.36, 3.498, 24.046], [1.11, 4.793, 24.428], [9.254, 9.312, 15.415], [7.241, 3.615, 18.096], [5.692, 0.892, 13.033], [6.666, 2.426, 15.677], [6.38, 6.24, 18.749], [6.111, 7.323, 20.267], [2.868, 5.633, 18.497], [9.123, 7.886, 13.184], [3.398, 6.086, 16.784], [4.894, 5.986, 20.827], [2.749, 8.118, 18.663], [9.945, 6.825, 15.371], [2.185, 2.741, 17.79], [3.563, 1.851, 14.516], [1.132, 6.785, 15.023], [7.502, 3.848, 16.344], [2.728, 1.783, 16.081], [1.56, 5.485, 16.271], [4.09, 4.806, 15.926], [9.49, 10.334, 18.971], [9.085, 9.474, 17.219], [6.631, 5.343, 16.101], [1.173, 5.986, 20.782], [9.236, 3.909, 15.945], [4.359, 0.347, 13.92], [6.621, 7.006, 16.859]]}, "run_times": ["melt and quench of 2 cells with the learned potential PET-MAD, 64 runs (170 atoms): 2,884 to 5,459 s each on 4 vCPUs (AMD EPYC).", "r²SCAN relaxation, 127 runs (170 atoms): 126 to 1,342 s each on 16 vCPUs (AMD EPYC, Intel Xeon).", "HSE06 single point, 4 runs (170 atoms): 478 to 1,537 s each on 16 vCPUs (AMD EPYC, Intel Xeon)."]}